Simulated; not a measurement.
{"formula": "C11H12ClF3N2O2RuS", "space_group": "P-1", "property": "Bader charges", "method": {"name": "r²SCAN+rVV10, with Bader's analysis of the density", "program": "our DFT code", "known_error": "In our tests on over 100 crystals, our DFT code's and VASP's mean charges of an element differed by 0.01 e in the median, and by about 0.3 e at most, in perchlorates, where our DFT code's match a calculation with all the electrons."}, "notes": ["Sites are numbered by element in the order of the structure's list, and are given only where an element's atoms differ by 0.05 e or more.", "A Bader charge is not an oxidation state: in a salt it's usually smaller, and in an alloy it also counts how the atoms share the space.", "Our own script averages the atoms' charges, and gives any maximum of the density on a bond between two like atoms of a non-metal or metalloid to those atoms.", "The remaining notes are on the crystal's structure and ground state.", "In a crystal of molecules, the gap in r²SCAN+rVV10 was typically 35 to 45% narrower than by G₀W₀ in our tests."], "values": {"mean_charges_e": {"N": -1.43, "H": 0.09, "Ru": 1.11, "C": 0.24, "O": -1.38, "S": 3.34, "Cl": -0.6, "F": -0.68}, "charges_of_unlike_sites_e": {"N1": -1.49, "N2": -1.37, "H1": 0.07, "H2": 0.12, "H3": 0.13, "H4": 0.03, "H5": 0.12, "H6": 0.14, "H7": 0.12, "H8": 0.12, "H9": 0.1, "H10": 0.04, "H11": 0.03, "H12": 0.1, "C1": 1.79, "C2": 0.35, "C3": 0.06, "C4": -0.09, "C5": 0.97, "C6": -0.09, "C7": -0.1, "C8": -0.06, "C9": 0.04, "C10": -0.08, "C11": -0.11}, "mean_basin_volumes_Å3": {"N": 14.9, "H": 6.3, "Ru": 13.7, "C": 9.1, "O": 17.7, "S": 5.1, "Cl": 31.4, "F": 15.2}}, "structure": {"cell": {"a": 6.869, "b": 8.079, "c": 13.763, "alpha": 76.89, "beta": 83.25, "gamma": 70.76}, "sites": [["N", "2i", 0.1562, 0.3554, 0.1987], ["N", "2i", 0.3511, 0.382, 0.3783], ["H", "2i", 0.0596, 0.3659, 0.0549], ["H", "2i", 0.043, 0.6953, 0.4639], ["H", "2i", 0.1959, 0.5625, 0.565], ["H", "2i", 0.1352, 0.1529, 0.1338], ["H", "2i", 0.1954, 0.7266, 0.7011], ["H", "2i", 0.215, 1.0123, 0.5919], ["H", "2i", 0.2843, 0.7215, 0.4727], ["H", "2i", 0.3496, 0.6175, 0.8668], ["H", "2i", 0.4009, 0.1886, 0.6502], ["H", "2i", 0.4121, 0.1573, 0.0075], ["H", "2i", 0.4162, 0.3667, 0.0225], ["H", "2i", 0.4435, 0.9145, 0.1844], ["Ru", "2i", 0.4152, 0.199, 0.2895], ["C", "2i", 0.1352, 0.7091, 0.1419], ["C", "2i", 0.1714, 0.2785, 0.1092], ["C", "2i", 0.2014, 0.6234, 0.4857], ["C", "2i", 0.2624, 0.8096, 0.7291], ["C", "2i", 0.2908, 0.4886, 0.4269], ["C", "2i", 0.2724, 0.9729, 0.6665], ["C", "2i", 0.3503, 0.7473, 0.8237], ["C", "2i", 0.3764, 0.072, 0.6999], ["C", "2i", 0.3913, 0.2417, 0.0621], ["C", "2i", 0.4607, 0.8463, 0.8552], ["C", "2i", 0.4669, 0.0126, 0.7945], ["O", "2i", 0.0505, 0.4229, 0.6994], ["O", "2i", 0.1687, 0.4076, 0.8657], ["S", "2i", 0.0016, 0.4551, 0.7995], ["Cl", "2i", 0.1789, 0.0761, 0.4006], ["F", "2i", -0.0143, 0.1219, 0.8616], ["F", "2i", 0.1978, 0.69, 0.0475], ["F", "2i", 0.3029, 0.6834, 0.1912]], "relaxed_in": "r²SCAN+rVV10", "starting_structure": "a measured one from the Crystallography Open Database"}, "ground_state": {"method": "r²SCAN+rVV10", "program": "our DFT code", "energy_above_hull_meV_per_atom": 358, "magnetic_order": "none"}, "notes_on_the_results": {"notes": ["The basins leave out 4% of the cell, where the density is under 0.001 electrons per bohr³."]}, "run_times": {"this_property": ["Our DFT code, r²SCAN+rVV10 single point with Bader charges (66 atoms, 72 k-points): 75 s on 16 vCPUs (Intel Xeon)."]}}